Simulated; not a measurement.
{"formula": "Sc2Ir5InSi2", "space_group": "P4/mbm", "property": "Mössbauer parameters", "of": {"nucleus": "193Ir"}, "method": {"name": "r²SCAN", "program": "dft", "known_error": "These runs use's own PAW data, which differ from the ground state's."}, "notes": ["Spin–orbit coupling is left out, which can move the gradients at and beside Ir and In. In our tests it moved some heavy elements' by next to nothing, and Bi's in Bi₂Se₃ by over half."], "values": {"sites": {"Ir1": {"isomer_shift_mm_per_s": 0.25, "quadrupole_splitting_mm_per_s": 2.75, "Vzz_1e21_V_per_m2": 16.9, "asymmetry": 0.59, "Vzz_axis": "along c"}, "Ir2": {"isomer_shift_mm_per_s": -0.34, "quadrupole_splitting_mm_per_s": 3.03, "Vzz_1e21_V_per_m2": 18.4, "asymmetry": 0.65, "Vzz_axis": "along c"}}, "mean_isomer_shift_mm_per_s": -0.23}, "structure": {"cell": {"a": 9.476, "c": 3.502}, "sites": [["Sc", "4g", 0.1741, 0.6741, 0], ["Ir", "2c", 0, 0.5, 0.5], ["Ir", "8j", 0.0709, 0.2139, 0.5], ["In", "2a", 0, 0, 0], ["Si", "4g", 0.3754, 0.8754, 0]], "relaxed_in": "r²SCAN", "starting_structure": "a calculated one from the Alexandria database"}, "ground_state": {"method": "r²SCAN", "program": "dft", "energy_above_hull_meV_per_atom": 9, "magnetic_order": "none"}, "notes_on_the_results": {"notes": ["The parameters are for atoms at rest. Velocities are for the γ ray of 73 keV. The splitting has the sign of eQVzz, for the ground level's tabulated quadrupole moment Q of +751 mb (Stone, IAEA, INDC(NDS)-0833, 2021). A site's number counts its element's sites in the structure's order.", "By Löwdin's projections in the DFT code, Ir1's d orbitals hold 8.11 electrons, and dxy + dx²−y² − (dxz + dyz)/2 − dz² is −0.05, with z along the axis of Vzz; Ir2's d orbitals hold 8.14 electrons, and dxy + dx²−y² − (dxz + dyz)/2 − dz² is −0.05, with z along the axis of Vzz. These counts move charge from anions to cations, so they compare only between sites with like neighbours, and to about 0.03 electron. A positive imbalance makes Vzz more positive, but uneven p orbitals, which aren't counted, often outweigh it.", "The isomer shift is against Ir metal, from the density at the nucleus by a straight line that is fitted to the measured shifts of 7 sites. So few sites make the known error itself unsure, and five of them are complex ions, which we calculated in salts of our own choice."]}, "run_times": {"this_property": ["r²SCAN single point with electric field gradients (20 atoms, 576 k-points): 2.3 min on 4 vCPUs (Intel Xeon).", "r²SCAN single point with electric field gradients on a coarser k-mesh as a check (20 atoms, 288 k-points): 64 s on 4 vCPUs (Intel Xeon).", "r²SCAN single point (20 atoms, 288 k-points): 18 s on 16 vCPUs (AMD EPYC).", "Together these used 18 vCPU-minutes."]}}